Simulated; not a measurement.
{"material": "amorphous Zr₆₀La₄₀ oxide", "nominal_atomic_percent": {"La": 14.29, "O": 64.29, "Zr": 21.43}, "how_its_cells_were_made": "The learned potential PET-MAD-S 1.6 cooled 6 melts of about 98 atoms (starting temperature 3800 to 4400 K) at 84 to 270 K/ps, with its pressure corrected to DFT's, to 45% of their starting temperature, and then to 300 K in a few ps. VASP, in r²SCAN+rVV10 without spin, then relaxed each glass's atoms and volume at 0 K. Springs kept the hot anions from pairing. So fast a quench leaves more disorder than a real glass has, and the composition may really crystallise or unmix.", "cell": "Number 5 of 6. One cell's values scatter about the glass's.", "atoms_in_the_cell": {"La": 14, "O": 63, "Zr": 21}, "structure": {"method": "A learned potential's quench, last relaxed in r²SCAN+rVV10 by our DFT code.", "cubic_cell_side_angstrom": 11.176, "positions_angstrom": {"La": [[10.31, 11.06, 7.78], [8.14, 6.0, 9.13], [0.94, 0.94, 11.18], [5.29, 0.59, 0.2], [3.12, 6.03, 7.04], [8.37, 5.97, 4.48], [0.35, 9.22, 2.22], [0.36, 4.25, 9.79], [10.72, 3.59, 6.6], [6.15, 3.81, 6.77], [7.33, 4.02, 1.24], [5.05, 6.32, 3.31], [10.96, 7.6, 6.99], [2.82, 9.39, 9.01]], "O": [[9.43, 8.24, 3.53], [4.31, 8.12, 6.5], [9.34, 4.89, 11.06], [7.27, 3.89, 9.02], [4.93, 3.41, 0.36], [10.57, 5.83, 5.31], [6.29, 5.85, 10.92], [4.84, 10.97, 2.32], [1.64, 3.01, 8.16], [7.44, 1.74, 0.07], [3.46, 5.62, 1.75], [1.8, 7.47, 8.16], [4.03, 2.33, 6.49], [10.74, 9.82, 5.57], [10.28, 8.91, 8.87], [1.81, 10.23, 3.81], [1.13, 3.22, 0.73], [0.36, 1.3, 6.53], [3.96, 7.05, 10.34], [4.04, 8.43, 3.7], [2.68, 4.76, 10.66], [7.75, 10.21, 0.7], [6.63, 1.46, 7.93], [8.44, 3.67, 5.76], [7.85, 7.93, 10.73], [1.41, 0.23, 9.04], [4.22, 10.85, 4.87], [1.94, 8.8, 0.37], [9.99, 11.0, 3.23], [0.91, 6.86, 2.26], [9.85, 8.19, 0.93], [6.72, 4.7, 3.34], [10.08, 2.04, 1.04], [5.93, 8.2, 1.61], [2.2, 1.46, 4.93], [8.24, 6.35, 1.98], [6.37, 7.83, 8.63], [10.4, 10.65, 0.49], [8.56, 8.27, 6.38], [7.55, 10.22, 3.19], [9.91, 2.35, 8.71], [1.74, 7.33, 5.13], [3.9, 2.6, 3.1], [3.12, 1.32, 0.93], [4.62, 4.82, 8.27], [2.0, 10.19, 6.74], [4.36, 4.92, 5.2], [10.31, 5.49, 8.13], [8.6, 11.1, 9.36], [10.48, 2.35, 4.34], [4.86, 9.78, 10.35], [4.03, 0.16, 7.98], [7.98, 2.06, 2.71], [0.47, 6.28, 10.91], [6.51, 10.01, 5.82], [8.9, 0.45, 5.74], [6.31, 1.83, 5.23], [1.75, 3.99, 3.17], [6.74, 7.88, 4.21], [6.93, 6.06, 6.51], [10.39, 4.85, 2.8], [1.1, 1.13, 2.6], [1.68, 4.54, 5.67]], "Zr": [[5.59, 9.71, 3.76], [4.65, 4.97, 10.2], [5.43, 0.53, 6.57], [6.44, 8.0, 6.68], [5.78, 8.03, 10.7], [0.3, 0.44, 4.64], [2.25, 6.82, 0.45], [3.05, 3.56, 1.35], [0.91, 5.75, 4.04], [8.79, 0.52, 1.64], [8.76, 9.66, 4.88], [11.13, 2.93, 2.49], [10.16, 6.18, 1.19], [9.18, 9.46, 10.45], [3.14, 0.66, 3.1], [3.15, 3.33, 4.86], [7.93, 8.37, 1.96], [2.31, 1.27, 7.36], [2.83, 9.1, 5.3], [8.02, 1.98, 9.31], [8.21, 2.0, 4.69]]}}, "density": {"method": "The volume that VASP's r²SCAN+rVV10 gave after the learned potential's quench.", "known_error": "It was 4% from the measured density (root mean square) in 45 oxide glasses and dense films.", "g_per_cm3": 5.79}, "thermal_conductivity": {"method": "Calculated by the harmonic theory of Allen and Feldman, in r²SCAN+rVV10 without spin, by our plane-wave PAW DFT code. That relaxed the cell's atoms again at its volume, to 0.003 eV/Å, and found its force constants by perturbation theory, at 500 eV and Γ. They were interpolated to 4×4×4 wavevectors, with the long-ranged forces of the Born charges. A mode's diffusivity sums its couplings to the others by the heat flux, and we gave that sum's delta function a Gaussian's standard deviation of 1 meV, which is four spacings of the lower half of the modes. The modes have Bose–Einstein statistics, and the structure is frozen at every temperature. Anharmonicity, the long free paths of sound waves, any electrons' heat and a film's interfaces are left out.", "known_error": "It usually reads low, and it failed its check on films. For about 55 bulk oxide glasses at room temperature, it gave a median 0.8 of the measured value, and 0.65 to 1.1 for eight in ten. About a quarter of those were measured as diffusivities, which we multiplied by our own heat capacities. For 19 oxide and nitride films the median was 0.8 too, but that range was 0.5 to 1.6, and it predicted the changes between one laboratory's films no better than assuming none. In–Zn and In–Ga–Zn oxides read 0.45 to 0.75, and no oxide of Hf or Zr could be checked. Other temperatures are nearly unchecked, and the cold values can be much lower still, as Si₃N₄'s was at 100 K.", "at_300_k_w_per_m_k": 0.811, "along_x_y_and_z_at_300_k_w_per_m_k": [0.812, 0.819, 0.803], "by_temperature_w_per_m_k": {"100 K": 0.42, "150 K": 0.579, "200 K": 0.688, "250 K": 0.761, "300 K": 0.811, "400 K": 0.871, "500 K": 0.903, "600 K": 0.922}}, "dielectric_response": {"method": "Perturbation theory in r²SCAN+rVV10 by our DFT code, on a shifted 2×2×2 mesh, with the ions' part from the harmonic modes at Γ. One soft mode can dominate that part in a cell.", "known_error": "These weren't themselves checked against measurements. In 356 oxide cells both constants were a median 2% above those of a method in VASP, whose static constant erred by about 25% against measured oxides. That one was 1.6 to 1.8 times too high for five of nine films with much La or Zr, and only 0.4 to 0.6 of the four highest measured constants, those of Nb₂O₅, SrTa₂O₆, LaLuO₃ and a bismuth borate.", "electronic_dielectric_constant": 4.43, "static_dielectric_constant": 24.8, "mean_born_charges_e": {"La": 4.26, "O": -2.59, "Zr": 4.93}}, "notes_on_the_results": {"remarks": ["2 of the 6 melts showed Bragg peaks at first, and ended amorphous only when cooled again, faster."]}, "run_times": ["r²SCAN+rVV10 relaxation, perturbation theory with a field and Allen–Feldman sums in our DFT code (98 atoms): 485 s on 16 vCPUs (AMD EPYC)."]}